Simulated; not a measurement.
{"formula": "NaVO2F2", "space_group": "P2_1", "property": "point defect", "of": {"defect": "S on F's site", "site": ["F", "2a", 0.3587, 0.4985, 0.2423]}, "method": {"name": "HSE06 supercell at one k-point, with the atoms held where r²SCAN left them after a search in PBEsol, and corrected for its size", "program": "VASP 6.6.1, with our DFT code for the band gap and the permittivities, and pydefect 0.10.1 for the correction"}, "notes": ["In such a compound of V, HSE06's gap may be too wide as well as too narrow, and the levels' depths err with it.", "The remaining notes are on the crystal's structure and ground state.", "In a chromate or an alkali metal's vanadate, the gap in r²SCAN can be too wide, as four were by 15 to 23% in our tests."], "caution": "Some of these results are doubtful; see the notes after them.", "structure": {"cell": {"a": 6.38, "b": 3.532, "c": 7.151, "beta": 109.55}, "sites": [["Na", "2a", 0.1294, 0, 0.2143], ["V", "2a", 0.3638, 0.0394, 0.7854], ["O", "2a", 0.2162, 0.0427, 0.5582], ["O", "2a", 0.4065, 0.5116, 0.8598], ["F", "2a", 0.1237, 0.9988, 0.8873], ["F", "2a", 0.3587, 0.4985, 0.2423]], "relaxed_in": "r²SCAN", "starting_structure": "a measured one from the Crystallography Open Database"}, "values": {"host_band_gap_eV": 3.86, "stable_charges": null, "transition_levels": [{"charges": "+3/+1", "above_valence_band_eV": 2.48, "below_conduction_band_eV": 1.38}, {"charges": "+1/0", "above_valence_band_eV": null, "below_conduction_band_eV": null}, {"charges": "0/-1", "above_valence_band_eV": null, "below_conduction_band_eV": null}]}, "ground_state": {"method": "r²SCAN", "program": "our DFT code", "energy_above_hull_meV_per_atom": 0, "magnetic_order": "none"}, "notes_on_the_results": {"notes": ["Charges from +3 to −1 were calculated, in a supercell of 72 atoms whose images lie 9.5 Å apart. There, at one mean-value k-point, away from Γ, VASP relaxed 17 defect structures with PBEsol, and then, with r²SCAN, the best at each charge that the defect held. A relaxation stops, often at its first step in the second functional, once it is predicted to gain under 4 meV more in the first or 8 meV in the second, and that gain is counted. One that runs out of steps may have up to 50 meV left. The size correction (after Kumagai and Oba) uses a static permittivity of 6 to 23 by axis. Of two sites it is on the one that is lowest at a charge of −1, by 0.36 eV in PBEsol. Its other charges were started only there, and on another site its levels may differ.", "VASP then ran HSE06 on five of the defect's structures and on the perfect cell, with the atoms held. Those are the states that were stable in r²SCAN or might become so, and the hybrid hasn't tested any other charge. The valence-band top is the perfect cell's highest level, moved by r²SCAN's step from its k-point to the true top, and the gap of 3.9 eV is HSE06's by our DFT code.", "The study in r²SCAN has these doubts. An electron traps itself beside it by 0.91 eV, and in the perfect crystal by 0.77 eV, so the defect hardly binds it, and the energy and levels at a charge of 0 aren't counted. The hybrid ran only on its structures, so a level beside a charge of 0 isn't settled here either.", "As the Fermi level rises through the gap, the defect's charge seems to go from +3 to +1, then 0, then −1. (+3/+1) lies 2.48 eV above the valence-band top and 1.38 eV below the conduction-band bottom. It takes more than one electron at once, but there the charge +2 lies 0.06 eV higher, so near that a negative U isn't shown. (+1/0) isn't settled, and came out 2.68 eV above the valence-band top and 1.18 eV below the conduction-band bottom. (0/−1) isn't settled, and came out 3.60 eV above the valence-band top and 0.26 eV below the conduction-band bottom.", "Counting from the valence-band top, the study from r²SCAN's energies, in the same gap, has (+3/+2) at 2.08 eV; (+2/+1) at 2.33 eV; (+1/0) at 2.95 eV; (0/−1) at 2.98 eV. That study's energy at a charge of 0 isn't plain r²SCAN's, whose self-interaction tends to spread a carrier. The trapped electron's energy is taken from its orbital, as calculated in the same structure without that carrier. Not all of that study's levels are settled.", "At a charge of −1, it has 1 V at 2.10 Å and 2 Na at 2.65 to 2.69 Å, where F had 1 V at 1.85 Å and 2 Na at 2.26 Å, and lies 0.8 Å off the site. At a charge of 0, with one unpaired electron and 64% of the atoms' spin on one V, it has 1 O at 1.66 Å, where F had 1 V at 1.85 Å and 2 Na at 2.26 Å (of which 2 Na are now 2.79 to 2.82 Å away and 1 V is now 2.27 Å away), and lies 1.0 Å off the site. At a charge of +1, it has 1 O at 1.65 Å, where F had 1 V at 1.85 Å and 2 Na at 2.26 Å (of which 2 Na are now 2.90 Å away and 1 V is now 2.22 Å away), and lies 1.0 Å off the site. At a charge of +3, it has 2 O at 1.59 Å, where F had 1 V at 1.85 Å and 2 Na at 2.26 Å (of which 2 Na are now 2.80 to 3.37 Å away and 1 V is now 2.27 Å away), and lies 1.1 Å off the site.", "At a charge of 0, HSE06 leaves a force of 1.6 eV/Å, net of any in the perfect cell, on an atom, so that state might gain up to some tenths of an eV by relaxing. With self-interaction taken out, the study in r²SCAN traps an electron 0.91 eV from the conduction-band bottom, at a charge of 0. Methods can differ by half an eV or more on such a carrier, even on one structure.", "No charge more positive than +3 was calculated, though it may reach one, so a level may be missing. Only the nearest neighbours are listed, so longer bonds may be left out."], "on_the_method": {"known_error": "Only two deep acceptors' levels were checked, which were 0.06 and 0.13 eV deeper than measured."}}, "run_times": {"this_property": ["Our DFT code, r²SCAN single point (12 atoms, 60 k-points): 9 s on 4 vCPUs (AMD EPYC).", "Our DFT code, HSE06 single point with band energies (12 atoms, 60 k-points, bands at 4 k-points): 59 s on 16 vCPUs (AMD EPYC).", "Our DFT code, r²SCAN single point with band energies (12 atoms, 128 k-points, bands at 4 k-points): 13 s on 4 vCPUs (AMD EPYC).", "Our DFT code, r²SCAN DFPT Γ-point phonons, permittivity and Born charges with their ground state (12 atoms, 60 k-points, further k-points of its own for the field's response): 30 s on 16 vCPUs (AMD EPYC).", "pydefect, finite-size charge corrections, 25 runs: 2 to 4 s each on 4 vCPUs (AMD EPYC), summing to 72 s.", "Its runs, timed or not, include those on the perfect crystal, and the semilocal search for the defect's structures."]}}